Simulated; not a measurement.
{"material": "amorphous Sc₂Sn₂O₇ on Si", "family": "amorphous insulators on silicon, germanium and other cubic channels", "design": {"channel": "Si", "host": "Sc", "guest": "Sn", "share": 0.5, "nitrogen": 0}, "what": "one periodic stack of amorphous Sc₂Sn₂O₇ and Si(001), with two interfaces", "formula": "Sc22Sn22O93Si88", "method": "A stack is periodic, with two abrupt interfaces on Si(001), and has no native oxide, interlayer, hydrogen or fixed charge. The insulator has just enough extra anions to take the electrons of the faces' cut bonds. The insulator was melted and quenched between the faces by the learned potential PET-MAD, with every mass set to 25 u, under restraints that keep the channel whole, its back bonds free of anions, the anions apart and the film unpolarised. Then r²SCAN relaxed it for up to about eight steps at one k-point, with the channel's inner planes held, and lined up the two sides by the potentials at their atoms. The insulator's edges are medians over 6 cells of the glass alone, which PET-MAD quenched and r²SCAN relaxed. They are from PBE0 with 1/ε∞ of exact exchange, in one snapshot of PET-MAD's zero-point and 300 K vibrations. The channel's edges are HSE06's at r²SCAN's lattice, with the valence edge raised as spin–orbit coupling raises r²SCAN's. The code is our DFT code, but for the channel's lattice and spin–orbit shift and the glass's ε∞, which are VASP's.", "check_against_measurements": {"summary": "This method failed its check, against internal photoemission from one group on 12 channels and photoemission from seven groups on silicon. Between channels, a change in the insulator's conduction edge over the channel's valence edge was 0.68 eV off (root mean square), where 0.5 was allowed and predicting no change gives 0.70. A change of insulator was 0.69 eV off for electrons, against 0.64, and 0.87 for holes, against 0.92. Without silica, both were about twice as far off as predicting no change. Against internal photoemission, the conduction edges of insulators other than silica lay 0.5 eV too low on silicon, on average, and 0.5 eV too high on germanium. Barriers for holes were 0.7 eV too high on average, and Al₂O₃'s and HfO₂'s on silicon 0.9 to 2.3 eV too high. Nine of the alloy channels weren't compared, SiGe among them. The channel's gap, which the barrier for electrons subtracts, is unchecked, as are the density, the permittivity and the bonds.", "properties": {}}, "caveats": ["The potential feels no long-range field, and it sets where the ions near the interface end up, and so the interface's dipole. Melting eight pairs again in r²SCAN moved their mean barriers by up to 0.7 eV, and the standard errors leave that out.", "A stack has a gap if r²SCAN gives it over 0.3 eV at its one k-point. The others are averaged in, and the mean is unsound if they are the majority.", "By our own rule, a cell is partly crystallised if its cations' strongest Bragg peak is over half a perfect crystal's. Glassy ones have 0.15 to 0.4 of it, and some lie between.", "The hybrid's gaps of these glasses can miss those of real films by about 2 eV either way. Silica's is 9.9 eV against a measured 8.9 (Afanas'ev and Stesmans, 2000)."], "against_photoemission": "This very pair wasn't compared. In the check's LaScO₃ on Si, the insulator's conduction edge over the channel's valence edge is 0.18 eV below one group's measured value, and the barrier for holes is within 0.1 eV of what follows from that group's gap of the insulator. In the check's Sc₂O₃ on Si, the insulator's conduction edge over the channel's valence edge is 0.33 eV below one group's measured value, and the barrier for holes is 0.51 eV above what follows from that group's gap of the insulator. This design may miss by another amount.", "this_stack": {"electron_barrier_ev": null, "hole_barrier_ev": null, "r2scan_gap_at_one_k_point_ev": 0.05}, "mean_of_all_stacks": {"electron_barrier_ev": null, "hole_barrier_ev": null, "percent_with_a_gap": 40.0}, "partly_crystallised": false, "strongest_bragg_peak_of_the_cations": 0.218, "mean_atom_of_the_channel_faces": {"bonds_to_insulator_anions": 2.188, "bonds_to_insulator_cations": 0.0, "bonds_along_the_face": 0.0, "share_with_under_four_bonds": 0.0}, "largest_force_left_ev_angstrom": 0.145, "quench_ps": 14.4, "structure_from_learned_potential": {"lattice_angstrom": [[10.88, 0.0, 0.0], [0.0, 10.88, 0.0], [0.0, 0.0, 32.417]], "sites_fractional": [["Si", 0.0665, 0.9985, 0.44], ["Si", 0.2264, 0.2397, 0.4221], ["Si", 0.9929, 0.4803, 0.4191], ["Si", 0.2544, 0.8063, 0.4333], ["Si", 0.476, 0.9911, 0.4189], ["Si", 0.77, 0.2885, 0.4255], ["Si", 0.5158, 0.5411, 0.4185], ["Si", 0.7327, 0.7402, 0.4245], ["Si", 0.1252, 0.3737, 0.3749], ["Si", 0.3689, 0.1319, 0.3778], ["Si", 0.1182, 0.881, 0.3784], ["Si", 0.3676, 0.642, 0.3771], ["Si", 0.6263, 0.3847, 0.3786], ["Si", 0.8613, 0.1424, 0.378], ["Si", 0.626, 0.8805, 0.3798], ["Si", 0.8758, 0.6288, 0.3811], ["Si", 0.9988, 0.2477, 0.3353], ["Si", 0.2486, 0.0021, 0.3359], ["Si", 0.9982, 0.7499, 0.3372], ["Si", 0.2541, 0.5038, 0.3361], ["Si", 0.5017, 0.2537, 0.3373], ["Si", 0.7507, 0.0025, 0.3373], ["Si", 0.5018, 0.7548, 0.3359], ["Si", 0.7537, 0.5047, 0.3362], ["Si", 0.125, 0.125, 0.2937], ["Si", 0.375, 0.375, 0.2937], ["Si", 0.125, 0.625, 0.2937], ["Si", 0.375, 0.875, 0.2937], ["Si", 0.625, 0.125, 0.2937], ["Si", 0.875, 0.375, 0.2937], ["Si", 0.625, 0.625, 0.2937], ["Si", 0.875, 0.875, 0.2937], ["Si", 0.0, 0.0, 0.2517], ["Si", 0.25, 0.25, 0.2517], ["Si", 0.0, 0.5, 0.2517], ["Si", 0.25, 0.75, 0.2517], ["Si", 0.5, 0.0, 0.2517], ["Si", 0.75, 0.25, 0.2517], ["Si", 0.5, 0.5, 0.2517], ["Si", 0.75, 0.75, 0.2517], ["Si", 0.125, 0.375, 0.2098], ["Si", 0.375, 0.125, 0.2098], ["Si", 0.125, 0.875, 0.2098], ["Si", 0.375, 0.625, 0.2098], ["Si", 0.625, 0.375, 0.2098], ["Si", 0.875, 0.125, 0.2098], ["Si", 0.625, 0.875, 0.2098], ["Si", 0.875, 0.625, 0.2098], ["Si", 0.0, 0.25, 0.1678], ["Si", 0.25, 0.0, 0.1678], ["Si", 0.0, 0.75, 0.1678], ["Si", 0.25, 0.5, 0.1678], ["Si", 0.5, 0.25, 0.1678], ["Si", 0.75, 0.0, 0.1678], ["Si", 0.5, 0.75, 0.1678], ["Si", 0.75, 0.5, 0.1678], ["Si", 0.125, 0.125, 0.1259], ["Si", 0.375, 0.375, 0.1259], ["Si", 0.125, 0.625, 0.1259], ["Si", 0.375, 0.875, 0.1259], ["Si", 0.625, 0.125, 0.1259], ["Si", 0.875, 0.375, 0.1259], ["Si", 0.625, 0.625, 0.1259], ["Si", 0.875, 0.875, 0.1259], ["Si", 0.0016, 0.9963, 0.0819], ["Si", 0.253, 0.2472, 0.0831], ["Si", 0.0045, 0.4963, 0.0837], ["Si", 0.2452, 0.754, 0.0841], ["Si", 0.5057, 0.9972, 0.0828], ["Si", 0.7451, 0.2524, 0.084], ["Si", 0.5027, 0.4939, 0.0818], ["Si", 0.7548, 0.7478, 0.0819], ["Si", 0.1279, 0.3704, 0.0407], ["Si", 0.3742, 0.1171, 0.0431], ["Si", 0.1216, 0.8682, 0.0365], ["Si", 0.3742, 0.6277, 0.0453], ["Si", 0.6226, 0.3647, 0.036], ["Si", 0.8768, 0.1332, 0.0445], ["Si", 0.634, 0.8736, 0.0388], ["Si", 0.8836, 0.6204, 0.0404], ["Si", 0.9831, 0.2648, 0.9984], ["Si", 0.2733, 0.977, 0.9987], ["Si", 0.0237, 0.7094, 0.9911], ["Si", 0.243, 0.5152, 0.0031], ["Si", 0.5748, 0.246, 0.9726], ["Si", 0.7504, 0.0233, 0.0001], ["Si", 0.4788, 0.7646, 0.0021], ["Si", 0.7802, 0.4752, 0.0002], ["Sn", 0.5087, 0.1913, 0.7157], ["Sn", 0.4213, 0.1755, 0.6088], ["Sc", 0.4625, 0.6895, 0.7407], ["O", 0.1315, 0.3668, 0.7443], ["Sn", 0.58, 0.847, 0.5808], ["O", 0.5047, 0.0689, 0.4589], ["O", 0.4596, 0.1203, 0.7687], ["O", 0.6057, 0.1507, 0.6066], ["O", 0.1031, 0.2277, 0.5241], ["O", 0.7073, 0.874, 0.9019], ["O", 0.0223, 0.1936, 0.9577], ["O", 0.929, 0.0039, 0.5665], ["Sn", 0.9291, 0.4745, 0.8209], ["Sc", 0.6109, 0.6471, 0.8221], ["Sc", 0.4828, 0.2187, 0.821], ["Sc", 0.8019, 0.7105, 0.7633], ["Sn", 0.7693, 0.219, 0.8377], ["O", 0.0864, 0.5191, 0.4546], ["O", 0.7031, 0.0205, 0.5141], ["O", 0.1695, 0.1053, 0.7876], ["Sn", 0.4446, 0.9321, 0.6757], ["O", 0.6911, 0.6225, 0.8814], ["Sn", 0.4205, 0.4711, 0.6762], ["O", 0.782, 0.7746, 0.8254], ["Sn", 0.6845, 0.4536, 0.9057], ["O", 0.0214, 0.8525, 0.8002], ["O", 0.3594, 0.0838, 0.8417], ["O", 0.3141, 0.5788, 0.716], ["Sc", 0.3249, 0.0019, 0.7843], ["O", 0.2806, 0.746, 0.5638], ["O", 0.8932, 0.3625, 0.7672], ["O", 0.4185, 0.3541, 0.7256], ["O", 0.4887, 0.9828, 0.9156], ["O", 0.7013, 0.2544, 0.4666], ["Sc", 0.3333, 0.088, 0.9087], ["Sn", 0.9942, 0.4678, 0.7211], ["O", 0.3244, 0.5531, 0.6315], ["O", 0.125, 0.1342, 0.4336], ["O", 0.1715, 0.9117, 0.4641], ["O", 0.987, 0.7924, 0.5335], ["O", 0.446, 0.2151, 0.5409], ["O", 0.3865, 0.8738, 0.4298], ["O", 0.9513, 0.9007, 0.8757], ["Sn", 0.1243, 0.727, 0.7711], ["O", 0.7524, 0.5394, 0.7945], ["O", 0.2694, 0.3109, 0.4644], ["O", 0.5151, 0.7059, 0.9572], ["O", 0.1909, 0.9676, 0.5516], ["O", 0.699, 0.4573, 0.62], ["Sn", 0.6871, 0.285, 0.6373], ["O", 0.6482, 0.2855, 0.7934], ["O", 0.9705, 0.5979, 0.8662], ["O", 0.1397, 0.6071, 0.9783], ["O", 0.7961, 0.7258, 0.7013], ["Sc", 0.7316, 0.5931, 0.6648], ["Sn", 0.2367, 0.8877, 0.6063], ["O", 0.4406, 0.5891, 0.7947], ["O", 0.8186, 0.4764, 0.7023], ["O", 0.068, 0.5345, 0.6723], ["O", 0.7638, 0.8193, 0.5609], ["O", 0.8305, 0.9989, 0.9588], ["O", 0.1959, 0.7579, 0.8828], ["O", 0.8066, 0.9068, 0.7526], ["O", 0.6614, 0.283, 0.7002], ["O", 0.2945, 0.47, 0.5328], ["Sn", 0.1238, 0.8969, 0.8514], ["O", 0.1407, 0.0594, 0.8784], ["O", 0.4768, 0.7415, 0.8575], ["O", 0.2511, 0.705, 0.4708], ["O", 0.8802, 0.1223, 0.8022], ["O", 0.6198, 0.7289, 0.7663], ["Sn", 0.8451, 0.9122, 0.5117], ["Sn", 0.7365, 0.5694, 0.5661], ["O", 0.8834, 0.3844, 0.433], ["O", 0.3346, 0.4574, 0.9696], ["O", 0.3755, 0.8686, 0.9918], ["Sc", 0.976, 0.0593, 0.919], ["O", 0.2639, 0.2586, 0.8961], ["Sn", 0.7312, 0.8956, 0.6955], ["O", 0.6752, 0.2928, 0.9383], ["O", 0.0483, 0.3298, 0.8277], ["O", 0.595, 0.8313, 0.6543], ["O", 0.4456, 0.236, 0.9472], ["Sc", 0.7168, 0.4014, 0.7501], ["O", 0.4815, 0.3332, 0.6392], ["O", 0.3917, 0.9906, 0.6102], ["O", 0.5627, 0.5721, 0.6965], ["O", 0.6269, 0.6344, 0.4323], ["O", 0.6148, 0.1443, 0.8606], ["O", 0.4398, 0.4948, 0.4573], ["O", 0.6034, 0.0285, 0.6995], ["Sc", 0.2643, 0.5145, 0.4728], ["O", 0.7316, 0.5376, 0.958], ["O", 0.8386, 0.1265, 0.8876], ["Sc", 0.6779, 0.0586, 0.913], ["Sn", 0.9496, 0.0971, 0.6588], ["O", 0.6307, 0.1038, 0.9793], ["Sc", 0.5958, 0.1496, 0.5028], ["O", 0.979, 0.1433, 0.7144], ["Sc", 0.8608, 0.9385, 0.8094], ["O", 0.1022, 0.056, 0.6277], ["O", 0.318, 0.8096, 0.6547], ["Sc", 0.3759, 0.5943, 0.5756], ["O", 0.8557, 0.9397, 0.6505], ["Sc", 0.023, 0.2105, 0.7676], ["Sc", 0.3199, 0.6522, 0.8421], ["O", 0.1263, 0.7737, 0.715], ["Sn", 0.918, 0.8211, 0.5979], ["O", 0.9734, 0.6021, 0.7682], ["Sc", 0.1084, 0.6205, 0.908], ["O", 0.517, 0.4238, 0.881], ["O", 0.8896, 0.3788, 0.9871], ["O", 0.228, 0.0203, 0.9542], ["O", 0.8274, 0.6672, 0.616], ["O", 0.3341, 0.3281, 0.8133], ["Sn", 0.5398, 0.8096, 0.9083], ["O", 0.8061, 0.385, 0.8627], ["O", 0.4044, 0.872, 0.734], ["Sn", 0.366, 0.394, 0.9142], ["O", 0.392, 0.1161, 0.6751], ["O", 0.8626, 0.2304, 0.631], ["O", 0.7877, 0.7938, 0.4661], ["Sn", 0.2786, 0.2846, 0.5299], ["Sc", 0.2914, 0.4441, 0.7675], ["Sc", 0.1976, 0.2218, 0.8389], ["O", 0.9474, 0.0017, 0.4682], ["O", 0.2499, 0.2237, 0.5892], ["O", 0.2558, 0.8335, 0.8078], ["Sc", 0.1877, 0.6664, 0.6703], ["O", 0.554, 0.6472, 0.5756], ["O", 0.0855, 0.7878, 0.6214], ["O", 0.976, 0.7254, 0.9437], ["Sn", 0.0824, 0.1087, 0.5685], ["Sc", 0.8397, 0.746, 0.8847], ["O", 0.2646, 0.5314, 0.8887], ["O", 0.1974, 0.5846, 0.8], ["Sc", 0.1607, 0.8074, 0.5196]]}, "structure_after_r2scan": {"lattice_angstrom": [[10.88, 0.0, 0.0], [0.0, 10.88, 0.0], [0.0, 0.0, 32.417]], "sites_fractional": [["Si", 0.0718, 0.9885, 0.4401], ["Si", 0.2301, 0.2307, 0.4221], ["Si", 0.9953, 0.475, 0.4206], ["Si", 0.2628, 0.7915, 0.4317], ["Si", 0.4789, 0.9842, 0.4195], ["Si", 0.7748, 0.283, 0.4259], ["Si", 0.5204, 0.5349, 0.4194], ["Si", 0.7349, 0.7345, 0.4241], ["Si", 0.1272, 0.3688, 0.3759], ["Si", 0.3729, 0.1269, 0.3782], ["Si", 0.1201, 0.8772, 0.3778], ["Si", 0.3698, 0.6373, 0.3781], ["Si", 0.6288, 0.3806, 0.379], ["Si", 0.8702, 0.1325, 0.3801], ["Si", 0.6294, 0.8776, 0.3799], ["Si", 0.8792, 0.6245, 0.3816], ["Si", 0.9982, 0.2461, 0.3357], ["Si", 0.2489, 0.0013, 0.3361], ["Si", 0.9975, 0.7483, 0.3371], ["Si", 0.2527, 0.502, 0.3366], ["Si", 0.5021, 0.2524, 0.3372], ["Si", 0.752, 0.0025, 0.3374], ["Si", 0.502, 0.7543, 0.3364], ["Si", 0.7541, 0.5033, 0.3366], ["Si", 0.125, 0.125, 0.2937], ["Si", 0.375, 0.375, 0.2937], ["Si", 0.125, 0.625, 0.2937], ["Si", 0.375, 0.875, 0.2937], ["Si", 0.625, 0.125, 0.2937], ["Si", 0.875, 0.375, 0.2937], ["Si", 0.625, 0.625, 0.2937], ["Si", 0.875, 0.875, 0.2937], ["Si", 0.0, 0.0, 0.2517], ["Si", 0.25, 0.25, 0.2517], ["Si", 0.0, 0.5, 0.2517], ["Si", 0.25, 0.75, 0.2517], ["Si", 0.5, 0.0, 0.2517], ["Si", 0.75, 0.25, 0.2517], ["Si", 0.5, 0.5, 0.2517], ["Si", 0.75, 0.75, 0.2517], ["Si", 0.125, 0.375, 0.2098], ["Si", 0.375, 0.125, 0.2098], ["Si", 0.125, 0.875, 0.2098], ["Si", 0.375, 0.625, 0.2098], ["Si", 0.625, 0.375, 0.2098], ["Si", 0.875, 0.125, 0.2098], ["Si", 0.625, 0.875, 0.2098], ["Si", 0.875, 0.625, 0.2098], ["Si", 0.0, 0.25, 0.1678], ["Si", 0.25, 0.0, 0.1678], ["Si", 0.0, 0.75, 0.1678], ["Si", 0.25, 0.5, 0.1678], ["Si", 0.5, 0.25, 0.1678], ["Si", 0.75, 0.0, 0.1678], ["Si", 0.5, 0.75, 0.1678], ["Si", 0.75, 0.5, 0.1678], ["Si", 0.125, 0.125, 0.1259], ["Si", 0.375, 0.375, 0.1259], ["Si", 0.125, 0.625, 0.1259], ["Si", 0.375, 0.875, 0.1259], ["Si", 0.625, 0.125, 0.1259], ["Si", 0.875, 0.375, 0.1259], ["Si", 0.625, 0.625, 0.1259], ["Si", 0.875, 0.875, 0.1259], ["Si", 0.0007, 0.9964, 0.0824], ["Si", 0.2518, 0.2502, 0.0834], ["Si", 0.004, 0.4964, 0.0837], ["Si", 0.245, 0.754, 0.0843], ["Si", 0.5074, 0.9969, 0.0829], ["Si", 0.7446, 0.2527, 0.084], ["Si", 0.5018, 0.4945, 0.0822], ["Si", 0.7545, 0.7481, 0.0823], ["Si", 0.126, 0.3698, 0.0405], ["Si", 0.3677, 0.1126, 0.0449], ["Si", 0.118, 0.867, 0.0371], ["Si", 0.3736, 0.6275, 0.0457], ["Si", 0.6205, 0.3661, 0.0365], ["Si", 0.8758, 0.1319, 0.0449], ["Si", 0.6331, 0.8725, 0.0388], ["Si", 0.8813, 0.6203, 0.0407], ["Si", 0.9805, 0.2627, 0.9992], ["Si", 0.27, 0.9736, 0.9996], ["Si", 0.0215, 0.709, 0.9923], ["Si", 0.2411, 0.5162, 0.0042], ["Si", 0.5711, 0.248, 0.9743], ["Si", 0.7469, 0.0242, 0.0012], ["Si", 0.4773, 0.7641, 0.0027], ["Si", 0.7791, 0.4742, 0.001], ["Sn", 0.5044, 0.1838, 0.7152], ["Sn", 0.4228, 0.1657, 0.6085], ["Sc", 0.4561, 0.6847, 0.7403], ["O", 0.1239, 0.3611, 0.7459], ["Sn", 0.5832, 0.838, 0.5765], ["O", 0.5083, 0.0597, 0.4602], ["O", 0.4532, 0.1166, 0.7685], ["O", 0.6057, 0.1402, 0.61], ["O", 0.1105, 0.2115, 0.5233], ["O", 0.7035, 0.8741, 0.9013], ["O", 0.0184, 0.1912, 0.9581], ["O", 0.9338, 0.9917, 0.5671], ["Sn", 0.9211, 0.4721, 0.8216], ["Sc", 0.6043, 0.6459, 0.8219], ["Sc", 0.4764, 0.2136, 0.8208], ["Sc", 0.7961, 0.7055, 0.7627], ["Sn", 0.7624, 0.2179, 0.8389], ["O", 0.0883, 0.5134, 0.4567], ["O", 0.7095, 0.0128, 0.5171], ["O", 0.1597, 0.0995, 0.7898], ["Sn", 0.4437, 0.9247, 0.6751], ["O", 0.6833, 0.6259, 0.8823], ["Sn", 0.4168, 0.4631, 0.6762], ["O", 0.7751, 0.7729, 0.8248], ["Sn", 0.6788, 0.4566, 0.9071], ["O", 0.0144, 0.8475, 0.7993], ["O", 0.3546, 0.0793, 0.8415], ["O", 0.3102, 0.5702, 0.716], ["Sc", 0.3179, 0.999, 0.7842], ["O", 0.2867, 0.7311, 0.5631], ["O", 0.8856, 0.3582, 0.768], ["O", 0.4137, 0.3465, 0.7256], ["O", 0.4855, 0.9783, 0.9165], ["O", 0.7061, 0.2469, 0.4672], ["Sc", 0.3292, 0.0834, 0.9091], ["Sn", 0.9867, 0.462, 0.7219], ["O", 0.3225, 0.5449, 0.6313], ["O", 0.1335, 0.1237, 0.4354], ["O", 0.1756, 0.8972, 0.4635], ["O", 0.9917, 0.7801, 0.5341], ["O", 0.4518, 0.205, 0.5418], ["O", 0.3919, 0.8667, 0.4312], ["O", 0.9454, 0.9012, 0.8747], ["Sn", 0.1195, 0.7225, 0.771], ["O", 0.7466, 0.5367, 0.7954], ["O", 0.2755, 0.3013, 0.4646], ["O", 0.5138, 0.7047, 0.9579], ["O", 0.1941, 0.9536, 0.5522], ["O", 0.6999, 0.4513, 0.6198], ["Sn", 0.6843, 0.2805, 0.638], ["O", 0.6424, 0.2833, 0.7944], ["O", 0.9619, 0.5957, 0.867], ["O", 0.1373, 0.6074, 0.9795], ["O", 0.7915, 0.7207, 0.7008], ["Sc", 0.7266, 0.5902, 0.6639], ["Sn", 0.2447, 0.8688, 0.6047], ["O", 0.4353, 0.5876, 0.795], ["O", 0.8116, 0.4754, 0.7034], ["O", 0.0655, 0.5243, 0.6736], ["O", 0.7671, 0.8072, 0.56], ["O", 0.8238, 0.9983, 0.959], ["O", 0.186, 0.7564, 0.8812], ["O", 0.8013, 0.9019, 0.7516], ["O", 0.6568, 0.2773, 0.7009], ["O", 0.2993, 0.4576, 0.5331], ["Sn", 0.1167, 0.898, 0.8499], ["O", 0.1369, 0.0564, 0.8792], ["O", 0.47, 0.741, 0.8578], ["O", 0.26, 0.6938, 0.471], ["O", 0.8725, 0.1197, 0.8036], ["O", 0.614, 0.7233, 0.7654], ["Sn", 0.8501, 0.9027, 0.511], ["Sn", 0.7424, 0.5631, 0.5655], ["O", 0.8846, 0.3821, 0.4354], ["O", 0.3336, 0.4598, 0.9706], ["O", 0.3738, 0.8675, 0.9922], ["Sc", 0.9693, 0.058, 0.9198], ["O", 0.263, 0.2553, 0.8964], ["Sn", 0.7302, 0.8912, 0.6939], ["O", 0.6695, 0.2958, 0.9394], ["O", 0.0392, 0.3274, 0.8294], ["O", 0.5951, 0.8262, 0.6534], ["O", 0.441, 0.2355, 0.9496], ["Sc", 0.7081, 0.3981, 0.7502], ["O", 0.4794, 0.3267, 0.639], ["O", 0.3934, 0.9794, 0.611], ["O", 0.559, 0.5633, 0.6968], ["O", 0.6277, 0.6316, 0.4336], ["O", 0.6074, 0.1441, 0.8617], ["O", 0.4461, 0.4864, 0.4585], ["O", 0.6, 0.021, 0.7006], ["Sc", 0.2692, 0.5037, 0.4722], ["O", 0.7354, 0.539, 0.9584], ["O", 0.8315, 0.1276, 0.8889], ["Sc", 0.671, 0.0575, 0.9141], ["Sn", 0.9493, 0.0927, 0.6586], ["O", 0.6273, 0.1056, 0.9811], ["Sc", 0.6023, 0.1413, 0.5027], ["O", 0.9723, 0.1363, 0.7149], ["Sc", 0.8529, 0.9349, 0.8083], ["O", 0.1013, 0.054, 0.6285], ["O", 0.3196, 0.7971, 0.6553], ["Sc", 0.381, 0.5791, 0.5751], ["O", 0.858, 0.9335, 0.6505], ["Sc", 0.0145, 0.2052, 0.7681], ["Sc", 0.3135, 0.6491, 0.8429], ["O", 0.1242, 0.7648, 0.7147], ["Sn", 0.9221, 0.8131, 0.5969], ["O", 0.9687, 0.5972, 0.7689], ["Sc", 0.1015, 0.6204, 0.9085], ["O", 0.5101, 0.4319, 0.8839], ["O", 0.8871, 0.3764, 0.9879], ["O", 0.2261, 0.0194, 0.9552], ["O", 0.8323, 0.6588, 0.616], ["O", 0.3275, 0.3242, 0.8136], ["Sn", 0.5388, 0.8049, 0.9084], ["O", 0.7969, 0.3853, 0.8634], ["O", 0.3995, 0.8676, 0.7334], ["Sn", 0.3602, 0.3931, 0.9156], ["O", 0.3885, 0.1089, 0.6748], ["O", 0.8589, 0.2269, 0.6332], ["O", 0.7908, 0.7866, 0.4661], ["Sn", 0.2839, 0.2727, 0.529], ["Sc", 0.2854, 0.4388, 0.7673], ["Sc", 0.1903, 0.2203, 0.8399], ["O", 0.9564, 0.9927, 0.4704], ["O", 0.2537, 0.2133, 0.5888], ["O", 0.2494, 0.8313, 0.8073], ["Sc", 0.1831, 0.6575, 0.6697], ["O", 0.5589, 0.6382, 0.5769], ["O", 0.0888, 0.7791, 0.6216], ["O", 0.9744, 0.7266, 0.9446], ["Sn", 0.0881, 0.0967, 0.5685], ["Sc", 0.8355, 0.7459, 0.8844], ["O", 0.2565, 0.5291, 0.8897], ["O", 0.1935, 0.5812, 0.8], ["Sc", 0.1654, 0.7945, 0.5176]]}, "definitions": "The barrier for holes is the channel's valence edge less the insulator's, and that for electrons is the insulator's conduction edge less the channel's. By our own rule, the glass's valence edge passes over one filled level for every 20 anions, which in oxides usually puts it 0.2 to 0.7 eV under the highest, and with nitrogen can put it further. Its conduction edge passes over up to as many empty levels that are spread over fewer than ten atoms.", "notes_on_the_results": {"why_null": "Most of this design's stacks have no gap, so charge can cross their interfaces and pin the line-up. The mean barriers are left null, as are those of each stack with no gap."}, "run_times": ["r²SCAN and HSE06 on the channel's crystal in our DFT code (8 atoms): 26 s on 16 vCPUs (Intel Xeon).", "melt, quench and vibrations of the glass with PET-MAD, 6 runs (110 atoms): 2,367 to 4,949 s each on 4 vCPUs (AMD EPYC).", "r²SCAN relaxation of the glass in our DFT code, 6 runs (110 atoms): 185 to 1,303 s each on 16 vCPUs (AMD EPYC, Intel Xeon).", "levels of the glass in our DFT code, once with HSE06 and twice with dielectric-dependent PBE0, 6 runs (110 atoms): 324 to 819 s each on 16 vCPUs (AMD EPYC, Intel Xeon).", "melt and quench of the insulator on the channel with PET-MAD, 10 runs (225 atoms): 967 to 1,393 s each on 16 vCPUs (AMD EPYC).", "r²SCAN relaxation of the stack in our DFT code, 10 runs (225 atoms): 146 to 430 s each on 16 vCPUs (AMD EPYC, Intel Xeon)."]}